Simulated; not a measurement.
{"formula": "LaBi3Te6", "space_group": "P2_1/m", "property": "point defect", "of": {"defect": "Sn on Bi's site", "site": ["Bi", "2e", 0.6028, 0.25, 0.1483]}, "method": {"name": "r²SCAN+rVV10 supercell at one k-point, searched from several starting structures in PBEsol, corrected for its size, and set against HSE06's band edges", "program": "VASP 6.6.1, with our DFT code for the band edges and the permittivity, and pydefect 0.10.1 for the correction"}, "notes": ["Only the nearest neighbours are listed, so longer bonds may be left out.", "The remaining notes are on the crystal's structure and ground state.", "The ground state's band edges weren't searched for again with spin–orbit coupling, so its gap with that may be too wide. The ground state's two gaps alone don't show whether spin–orbit coupling has inverted the bands.", "Without spin–orbit coupling, the gap in r²SCAN+rVV10 of a compound of Pb, Bi or Po can be far wider than the real one, as it is in PbTe and Bi₂Te₃.", "With spin–orbit coupling a gap in r²SCAN+rVV10 is usually too narrow, unless the bands are inverted, so it needn't be nearer the real one than the gap without."], "values": {"host_band_gap_eV": 1.13, "stable_charges": [0, -1], "transition_levels": [{"charges": "0/-1", "above_valence_band_eV": 0.01, "below_conduction_band_eV": 1.12, "kind": "shallow acceptor"}], "formation_energy_with_fermi_level_at_valence_band_top_eV": {"0": 0.69, "-1": 0.69}, "formation_energy_with_fermi_level_in_mid_gap_eV": 0.13, "growth_for_these_energies": {"favours_the_defect": "most", "chemical_potentials_from_elements_at_0_K_eV": {"Sn": -0.21, "Bi": -0.04}, "in_equilibrium_with": ["the phases into which the crystal would decompose, in its place", "solid Bi₄Te₃ from the Materials Project", "solid Bi₂Te₃ from the Materials Project", "solid Bi₆SnTe₁₀ (structure by analogy)"]}}, "structure": {"cell": {"a": 13.141, "b": 4.403, "c": 13.132, "beta": 110.34}, "sites": [["La", "2e", 0.1959, 0.25, 0.0437], ["Bi", "2e", 0.3423, 0.25, 0.4501], ["Bi", "2e", 0.6028, 0.25, 0.1483], ["Bi", "2e", 0.9598, 0.25, 0.6953], ["Te", "2e", 0.1217, 0.25, 0.4759], ["Te", "2e", 0.2342, 0.25, 0.8005], ["Te", "2e", 0.5626, 0.25, 0.3862], ["Te", "2e", 0.6011, 0.25, 0.9201], ["Te", "2e", 0.7577, 0.25, 0.7478], ["Te", "2e", 0.9721, 0.25, 0.1081]], "relaxed_in": "r²SCAN+rVV10", "starting_structure": "a calculated one from the Alexandria database"}, "ground_state": {"method": "r²SCAN+rVV10", "program": "our DFT code", "energy_above_hull_meV_per_atom": 27, "magnetic_order": "none"}, "notes_on_the_results": {"notes": ["Charges from +1 to −1 were calculated, in a supercell of 60 atoms whose images lie 13.1 Å apart. There, at one mean-value k-point, away from Γ, VASP relaxed ten defect structures with PBEsol, and then, with r²SCAN+rVV10, the best at each charge that the defect held. A relaxation stops, often at its first step in the second functional, once it is predicted to gain under 4 meV more in the first or 8 meV in the second, and that gain is counted. One that runs out of steps may have up to 50 meV left. The size correction (after Kumagai and Oba) uses a static permittivity of 25 to 43 by axis. Of three sites it is on the one that is lowest at a charge of −1, by 0.06 and 0.13 eV in PBEsol. Its other charges were started only there, and on another site its levels may differ.", "Aligned by the mean electrostatic potential, HSE06's valence-band top lies 0.15 eV below r²SCAN+rVV10's, and its conduction-band bottom 0.08 eV above r²SCAN+rVV10's, whose gap is 0.90 eV with the supercell's settings. These values leave out spin–orbit coupling, which narrows the ground state's gap by 0.79 eV. Unless it is said below, a deep level stays put while those edges move, so its depth changes by that edge's shift.", "The level (0/−1) is shallow: no deeper state of its hole was found by a search that began in PBEsol, and a hydrogen-like model with a calculated band mass of 0.78 free-electron masses binds it by under 0.01 eV.", "At a charge of −1, it has 6 Te at 2.99 to 3.35 Å, where Bi had 6 Te at 2.98 to 3.34 Å.", "These energies put the crystal 27 meV per atom above its competing phases of other formulas, which is within the functional's error, so it is taken as level with them, which narrows the chemical potentials' range or fixes them.", "With the Fermi level less than 0.43 eV below the conduction-band bottom its energy is below zero, so it would form until it had pushed the Fermi level back."], "on_the_method": {"known_error": "Twenty donors' levels were 0.15 eV from measured ones on average, but the seven deeper than 0.1 eV were 0.4 off and the worst 1.4; formation energies were 0.5 eV off for Schottky and Frenkel pairs, nearly all in halides, and a like calculation of neutral oxygen vacancies was 0.8 eV off."}}, "run_times": {"this_property": ["Our DFT code, r²SCAN single point (20 atoms, 18 k-points): 17 s on 4 vCPUs (AMD EPYC).", "Our DFT code, r²SCAN single point (20 atoms, 56 k-points): 16 s on 16 vCPUs (AMD EPYC).", "Our DFT code, r²SCAN single point with band energies, 4 runs (20 atoms): from 13 s (36 k-points, bands at 4 k-points) to 28 s (18 k-points, bands at 45 k-points) on 16 vCPUs (AMD EPYC), summing to 90 s.", "Our DFT code, HSE06 single point with band energies (20 atoms, 18 k-points, bands at 3 k-points): 6.2 min on 32 vCPUs (AMD EPYC).", "Our DFT code, r²SCAN DFPT Γ-point phonons, permittivity and Born charges with their ground state (20 atoms, 36 k-points, 256-point k-mesh for the field's response in a reduced basis): 54 min on 16 vCPUs (AMD EPYC).", "Our DFT code, r²SCAN DFPT permittivity and Born charges with their ground state (20 atoms, 140 k-points, further k-points of its own for the field's response): 6.6 min on 16 vCPUs (AMD EPYC).", "pydefect, finite-size charge corrections, 9 runs: 2 s each on 4 vCPUs (Intel Xeon), summing to 18 s.", "Its runs, timed or not, include those on the perfect crystal, and any on an element, but not those behind its hull of competing phases."]}}